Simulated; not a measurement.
{"formula": "ZnAl2Se3S", "space_group": "P1", "property": "band gap under pressure", "method": {"name": "r²SCAN, from cells of slightly less and more volume with the shape and atoms relaxed, at 0 K", "program": "dft", "known_error": "In our tests of r²SCAN on nine mostly stiff crystals without moments, the gap's dE/d ln V was on average 1.0 eV from the measured one and its dE/dP 7 meV per GPa, though a soft crystal's error per GPa can be many times that."}, "notes": ["The remaining notes are on the crystal's structure and ground state.", "The gap in r²SCAN is typically 20 to 30% too narrow, by our tests."], "caution": "Some of these results are doubtful; see the notes after them.", "values": {"gap_slope_with_pressure_meV_per_GPa": 107, "gap_slope_with_log_volume_eV": -4.97, "least_direct_gap_slope_with_log_volume_eV": null, "hydrostatic_bulk_modulus_GPa": 46.4}, "structure": {"cell": {"a": 5.504, "b": 5.517, "c": 6.625, "alpha": 114.62, "beta": 113.78, "gamma": 90.62}, "sites": [["Zn", "1a", 0, 0, 0], ["Al", "1a", 0.5109, 0.5101, 0.9999], ["Al", "1a", 0.7537, 0.2659, 0.5098], ["Se", "1a", 0.1349, 0.1237, 0.7368], ["Se", "1a", 0.3843, 0.8765, 0.2668], ["Se", "1a", 0.8911, 0.4033, 0.2669], ["S", "1a", 0.63, 0.6201, 0.7523]], "relaxed_in": "r²SCAN", "starting_structure": "a calculated one from the Open Quantum Materials Database"}, "ground_state": {"method": "r²SCAN", "program": "dft", "energy_above_hull_meV_per_atom": 6, "band_gap_eV": 2.97, "magnetic_order": "none"}, "notes_on_the_results": {"notes": ["With 2% less and more volume (steps of 0.02 in ln V), and the shape and atoms relaxed, the pressure changes by +0.96 and −0.89 GPa, which is a bulk modulus of 46.4 GPa. Each 1% of volume changes a by 0.35%, b by 0.37% and c by 0.30%, and the angles too.", "The r²SCAN gap changes by +95 meV when squeezed and by −104 meV when stretched, so dE/d ln V is −4.97 eV and dE/dP is 107.1 meV per GPa.", "The least direct gap changes by +73 meV when squeezed and by −82 meV when stretched. Those make no single slope. The squeezed side alone gives a dE/d ln V of −3.63 eV and the stretched side −4.12, and neither counts as a result."]}, "run_times": {"this_property": ["r²SCAN relaxation in a fixed cell, 9 runs (7 atoms, 294 k-points): from 16 s (1 step) to 44 s (4 steps) on 16 vCPUs (AMD EPYC), summing to 4.3 min.", "r²SCAN single point with band energies, 3 runs (7 atoms, bands at 125 k-points): from 27 s (72 k-points) to 28 s (4×4×4 k-mesh) on 4 vCPUs (AMD EPYC), summing to 82 s.", "Together these used 75 vCPU-minutes."]}}